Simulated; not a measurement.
{"formula": "YSc3Ag2", "space_group": "Pmc2_1", "property": "plasma frequency and Fermi velocity", "method": {"name": "r²SCAN", "program": "Our DFT code and BoltzTraP2 26.3.1", "known_error": "In our tests on 28 metals, its plasma frequencies missed the measured ones by 13% in the median and were mostly too high, most of all in the magnets Fe and FeSn, at 1.7 and 2.6 times the measured."}, "notes": ["BoltzTraP2 interpolated the bands from 882 irreducible k-points. The sums over the Fermi surface are at 300 K, without spin–orbit coupling. The plasma frequency is Drude's, unscreened. All electrons are taken to have one mean free path λ, which isn't calculated. Correlations that make electrons heavier are left out."], "values": {"plasma_frequency_eV": 1.57, "rms_fermi_velocity_1e5_m_per_s": 1.9, "resistivity_times_mean_free_path_1e-16_ohm_m2": 42.0, "lowest_plasma_frequency_eV": 1.39, "highest_plasma_frequency_eV": 1.76, "resistivity_times_mean_free_path_along_best_axis_1e-16_ohm_m2": 36.2, "resistivity_times_mean_free_path_along_worst_axis_1e-16_ohm_m2": 51.8}, "structure": {"cell": {"a": 4.808, "b": 8.537, "c": 6.767}, "sites": [["Y", "2a", 0, 0.0659, 0], ["Sc", "2a", 0, 0.3336, 0.3693], ["Sc", "2b", 0.5, 0.1818, 0.6672], ["Sc", "2b", 0.5, 0.4372, 0.0404], ["Ag", "2a", 0, 0.3559, 0.7713], ["Ag", "2b", 0.5, 0.1518, 0.265]], "relaxed_in": "r²SCAN", "starting_structure": "a calculated one from the Alexandria database"}, "ground_state": {"method": "r²SCAN", "program": "our DFT code", "energy_above_hull_meV_per_atom": 14, "magnetic_order": "none"}, "repeats": [{"of": "a sum over the Fermi surface", "report": ["Fermi surface at 300 K, on the structure that our DFT code relaxed, by BoltzTraP2 on VASP's bands in r²SCAN without spin–orbit coupling.", "The plasma frequency is 1.77 eV along a, 1.53 along c and 1.38 along b, with a root mean square of 1.57. The root-mean-square velocity is 1.90 × 10⁵ m/s. On its own k-mesh and at 300 K, this sum has 0.61 states per eV and atom at the Fermi level.", "With one mean free path for all electrons, the resistivity times that path is 35.8 × 10⁻¹⁶ Ω m² along a, 41.4 along c and 52.5 along b, with a harmonic mean of 42.2.", "Each run chooses its own uniform k-mesh, which here has 5,720 points, so part of any difference from another run may be the mesh's."], "run_times": {"this_calculation": ["BoltzTraP2, band interpolation and Boltzmann transport, 4 runs (12 atoms, 10 bands): from 3 s (332 irreducible k-points) to 9 s (882 irreducible k-points) on 4 vCPUs (AMD EPYC), summing to 21 s."]}}], "notes_on_the_results": {"notes": ["The plasma frequency is 1.76 eV along a, 1.54 along c and 1.39 along b, with a root mean square of 1.57. On their own k-mesh, these sums have 0.61 states per eV and atom at the Fermi level.", "The resistivity times λ is 36.2 × 10⁻¹⁶ Ω m² along a, 40.8 along c and 51.8 along b, with a harmonic mean of 42.0."]}, "run_times": {"this_property": ["Our DFT code, r²SCAN single point with band energies, 7 runs (12 atoms, 160 k-points): from 16 s (bands at 60 k-points) to 63 s (bands at 882 k-points) on 16 vCPUs (AMD EPYC), summing to 4.3 min.", "BoltzTraP2, band interpolation and Boltzmann transport, 4 runs (12 atoms, 10 bands): from 3 s (60 irreducible k-points) to 6 s (882 irreducible k-points) on 4 vCPUs (AMD EPYC), summing to 16 s.", "Together these used 70 vCPU-minutes."]}}